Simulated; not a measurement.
{"formula": "BaSrZnP2", "space_group": "Cmc2_1", "property": "spontaneous polarisation and its reversal", "method": {"name": "r²SCAN+rVV10, by the Berry phase along a path from a relaxed non-polar structure, at 0 K", "program": "The DFT code, with our own scripts for that structure, the path, the branch and the barrier", "known_error": "In our tests on 22 ferroelectric phases, the polarisation at 0 K was typically 28% from the one measured at finite temperature and usually too high, by half or more in all five with barriers under 5 meV per atom. At worst it was 6.6 times the measured one in SrBi₂Ta₂O₉ and 3.5 times in Sn₂P₂S₆, or 1.9 and 2.3 times other published values, which we took up only after seeing those misses. No measurement tests the barrier or the field."}, "notes": ["The polarisation is the change from the reference, a non-polar structure halfway to the reversed crystal, on the one branch that the Berry phase follows over 7 points of a path from there to the crystal, which are interpolated and not relaxed. It is the charge that this route carries, and one that moves other atoms, or turns whole molecules, can give another size or the opposite sign.", "The reference was relaxed with its symmetry held, and is given with its own axes, origin and order of sites.", "The shifts of the crystal's sites run from the reference to the crystal, and are measured from the mean of the P atoms.", "The reference is the top of the path. Another route could be easier.", "The ideal field comes from the path's steepest slope of the energy against the polarisation, with the whole crystal turning over at once. Real crystals switch at far lower fields, by moving the walls between domains, if they don't break down first.", "The search went on to far references, which take a large shear, or a shift of over 1.2 Å for some atom or 0.56 Å as a root mean square.", "Of three far references that were found, DFT was given only the two that a learned potential, PET-OMat, chose after relaxing each itself. No value here is the potential's."], "caution": "The crystal's structure or ground state is in some doubt; see the notes after the results.", "structure": {"cell": {"a": 4.283, "b": 16.691, "c": 7.419}, "sites": [["Ba", "4a", 0, 0.2057, 0], ["Sr", "4a", 0, 0.0317, 0.3166], ["Zn", "4a", 0, 0.4109, 0.167], ["P", "4a", 0, 0.1582, 0.594], ["P", "4a", 0, 0.4436, 0.5218]], "relaxed_in": "r²SCAN+rVV10", "starting_structure": "a calculated one, made by putting other elements into a structure from the Materials Project or the Crystallography Open Database and relaxing it with the learned potential PET-OMat"}, "values": {"spontaneous_polarisation_μC_per_cm2": 10.0, "switching_barrier_upper_bound_meV_per_atom": 40.8, "polar_well_depth_upper_bound_meV_per_atom": 40.8, "ideal_switching_field_upper_bound_MV_per_cm": 32.4, "its_components_along_the_axes_μC_per_cm2": {"c": 10.0}, "quanta_between_branches_μC_per_cm2": {"c": 44.8}, "shifts_along_the_polarisation_Å": {"Ba": -0.43, "Sr": 0.06, "Zn": 0.81, "P1": 0.27, "P2": -0.27}, "reference_band_gap_eV": 0.67, "reference_energy_above_the_crystal_meV_per_atom": 40.8, "reference_structure": {"space_group": "Cmcm", "cell": {"a": 4.286, "b": 16.755, "c": 7.691}, "sites": [["Ba", "4c", 0, 0.2001, 0.25], ["Sr", "4a", 0, 0, 0], ["Zn", "4c", 0, 0.4101, 0.25], ["P", "4c", 0, 0.5551, 0.25], ["P", "4c", 0, 0.842, 0.25]]}}, "ground_state": {"method": "r²SCAN+rVV10", "program": "dft", "energy_above_hull_meV_per_atom": 0, "magnetic_order": "none"}, "notes_on_the_results": {"notes": ["The path has a gap at every point that was calculated.", "A far one, in space group C2/c, lies 505 meV per atom above the crystal. It gives no polarisation, since it has no gap, or one under 0.15 eV, in r²SCAN+rVV10 (whose gaps are usually too narrow).", "The remaining notes are on the crystal's structure and ground state.", "At its size, the gap in r²SCAN+rVV10 is typically 20 to 40% too narrow, by our tests, and can be under half the real one."]}, "run_times": {"this_property": ["r²SCAN+rVV10 relaxation, 5 runs (10 atoms): from 11 s (160 k-points, 3 steps) to 37 s (72 k-points, 20 steps) on 16 vCPUs (AMD EPYC), summing to 1.7 min.", "r²SCAN+rVV10 single point (10 atoms, 160 k-points): 15 s on 4 vCPUs (AMD EPYC).", "r²SCAN+rVV10 single point, 2 runs (10 atoms): 11 s (288 k-points) and 26 s (350 k-points) on 16 vCPUs (AMD EPYC).", "r²SCAN+rVV10 single point with band energies (10 atoms, 80 k-points, bands at 130 k-points): 13 s on 16 vCPUs (AMD EPYC).", "r²SCAN+rVV10 single point with band energies (10 atoms, 80 k-points, bands at 22 k-points): 16 s on 4 vCPUs (AMD EPYC).", "r²SCAN+rVV10 single point with Berry-phase polarisation, 7 runs (10 atoms, 320 k-points): 32 to 66 s each on 16 vCPUs (AMD EPYC), summing to 4.7 min.", "The learned potential PET-OMat, screening of polarisation-switching paths (10 atoms, 3 paths): 24 s on 4 vCPUs (Intel Xeon).", "Together these used 2.0 vCPU-hours."]}}